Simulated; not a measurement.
{"formula": "LaPaV2O8", "space_group": "I-4", "property": "magnetic ground state among collinear orders", "method": {"name": "r²SCAN", "program": "dft", "known_error": "On insulators without a U in our tests, it told rightly whether a magnet has a net moment or is an antiferromagnet in 124 of 135, missed measured ordered moments by 0.4 μB on average, and gave an order to 9 of 22 that really have none. Its competing phases and elements may have used any of our builds. Put on one zero, their energies agreed within 0.13 meV per atom in nine of ten, but about one magnetic run in fifty ended in another state."}, "notes": ["The moments are spins alone, and a site's is that within a sphere whose radius is about 0.4 of its atom's shortest bond.", "A label such as V1 counts that element's sites, in the structure's order.", "The values with spin–orbit coupling rest on a further run, with no atom moved and the spins started along c. All the others leave it out.", "Few compounds of Pa have been made, so a missing competing phase is likelier than usual."], "caution": "Some of these results are doubtful; see the notes after them.", "values": {"magnetic_order": "ferromagnetic", "kind_of_order_is_decided_in_this_method": true, "net_moment_μB_per_formula_unit": 2.0, "magnetisation_T": 0.15, "site_moments_μB": {"Pa": 0.18, "V1": 0.05, "V2": 1.3}, "with_spin_orbit": {"sizes_of_spin_moments_μB": {"Pa": 0.16, "V": {"from": 0.05, "to": 1.3}}, "net_spin_moment_μB_per_formula_unit": 1.98}, "without_it_on_the_same_k_points": {"sizes_of_spin_moments_μB": {"Pa": 0.18, "V": {"from": 0.05, "to": 1.3}}, "net_spin_moment_μB_per_formula_unit": 2.0}, "list_of_orders": [{"order": "parallel spins", "energy_meV_per_magnetic_atom": 0}, {"order": "spins opposed in none of the V2–V2 pairs at 5.16 Å and all at 6.84 Å", "energy_meV_per_magnetic_atom": 1.1}, {"order": "spins opposed in 1/4 of the V2–V2 pairs at 5.16 Å and 1/4 at 6.84 Å", "energy_meV_per_magnetic_atom": 5.4}, {"order": "spins opposed in half of the V2–V2 pairs at 5.16 Å and half at 6.84 Å", "energy_meV_per_magnetic_atom": 10.7}, {"order": "spins opposed in all of the V2–V2 pairs at 5.16 Å and half at 6.84 Å", "energy_meV_per_magnetic_atom": 13.6}]}, "structure": {"cell": {"a": 5.163, "c": 11.561}, "sites": [["La", "2a", 0, 0, 0], ["Pa", "2c", 0, 0.5, 0.25], ["V", "2b", 0, 0, 0.5], ["V", "2d", 0, 0.5, 0.75], ["O", "8g", 0.15, 0.2367, 0.419], ["O", "8g", 0.1783, 0.777, 0.8215]], "relaxed_in": "r²SCAN", "starting_structure": "a calculated one from the Alexandria database"}, "ground_state": {"method": "r²SCAN", "program": "dft", "energy_above_hull_meV_per_atom": 96}, "notes_on_the_results": {"notes": ["By their coarse meshes of k-points, the list's energies can be several meV off.", "This is the lowest state found from six collinear starts. The list's distances and energies, per magnetic atom, are from rougher runs with fewer k-points, on the structure relaxed from parallel spins. With the full k-points, and relaxed only where that promised a gain, the best other state lies 1.1 meV per magnetic atom higher. The list leaves out the state without moments, which lies at +900. The atoms that count as magnetic here are half of the V.", "Without a U, the gap in r²SCAN of a compound with moments on an open d shell can be several times too narrow."]}}